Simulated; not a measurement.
{"formula": "Pb3SnTe4", "space_group": "Pm-3m", "property": "core-level binding energy in X-ray photoemission", "of": {"line": "Te 3d5/2"}, "method": {"name": "HSE06 without the valence electrons' spin–orbit coupling, with a core electron taken out of one atom in a supercell of 32 atoms, and the valence electrons relaxed (ΔSCF)", "program": "dft", "known_error": "In our tests without moments, this calculation in HSE06 put 15 measured lines of elements past Ti too low by 0.4 to 2.8 eV, so only differences between one element's crystals should be set against measurements."}, "notes": ["The hole leaves the supercell charged. The DFT code adds 0.07 eV for its periodic images, with the electrons' permittivity of 28.7 that it gives in r²SCAN.", "Counted from the valence band's top, an energy tells as much of that top as of the atom's charge, and a spectrum that is counted from the Fermi level would lie higher.", "If the valence band's top is mainly of the p states of Te, spin–orbit coupling would raise it, and the energy with it, by tenths of an eV.", "The sites of Te are numbered as the structure lists them, and a value without a site is the mean over its atoms.", "The energies are the calculation's own, with no measured line to set their scale. In the supercell, the DFT code's search for a lower state of the electrons was off. Satellites, vibrations and surfaces are left out.", "The remaining notes are on the crystal's structure and ground state.", "Without spin–orbit coupling, the gap in r²SCAN+rVV10 of a compound of Pb, Bi or Po can be far wider than the real one, as it is in PbTe and Bi₂Te₃.", "With spin–orbit coupling a gap in r²SCAN+rVV10 is usually too narrow, so it needn't be nearer the real one than the gap without."], "structure": {"cell": {"a": 6.454}, "sites": [["Pb", "3c", 0, 0.5, 0.5], ["Sn", "1a", 0, 0, 0], ["Te", "1b", 0.5, 0.5, 0.5], ["Te", "3d", 0.5, 0, 0]], "relaxed_in": "r²SCAN+rVV10", "starting_structure": "an ordered model of a disordered alloy, made by putting other elements into a structure from the Materials Project or the Crystallography Open Database and relaxing it with the learned potential PET-OMat"}, "values": {"binding_energy_from_the_valence_band_top_eV": 569.54, "binding_energy_from_the_valence_band_top_by_site_eV": {"Te1": 569.52, "Te2": 569.55}, "counted_from": "the valence band's top"}, "ground_state": {"method": "r²SCAN+rVV10", "program": "dft", "energy_above_hull_meV_per_atom": 5, "magnetic_order": "none"}, "notes_on_the_results": {"notes": ["The same calculation in plain r²SCAN gives a mean of 572.37 eV. Part of that difference is the core's own, and alike in all of the element's crystals."]}, "run_times": {"this_property": ["HSE06 single point (8 atoms, 32 k-points): 13 s on 16 vCPUs (AMD EPYC).", "r²SCAN DFPT permittivity and Born charges with their ground state (8 atoms, 128 k-points, 686-point k-mesh for the density and further k-points of its own for the field's response): 32 s on 16 vCPUs (AMD EPYC).", "pydefect, image-charge correction: 2 s on 4 vCPUs (AMD EPYC).", "HSE06 ΔSCF core-level binding energy from a ground state and a spin-polarised core-hole run, 2 runs (32 atoms, 2×2×2 k-mesh): 6.7 to 8.5 min each on 32 vCPUs (AMD EPYC).", "r²SCAN+rVV10 single point (8 atoms, 32 k-points): 6 s on 4 vCPUs (AMD EPYC).", "r²SCAN single point (8 atoms, 32 k-points): 7 s on 4 vCPUs (AMD EPYC).", "r²SCAN ΔSCF core-level binding energy from a ground state and a spin-polarised core-hole run, 2 runs (32 atoms, 2×2×2 k-mesh): 35 to 44 s each on 16 vCPUs (AMD EPYC).", "Together these used 8.7 vCPU-hours."]}}